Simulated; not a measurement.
{"material": "amorphous Ti₀.₆Hf₀.₄O₂ on GaN", "family": "amorphous insulators on GaN and silicon carbide", "design": {"channel": "GaN", "host": "Ti", "guest": "Hf", "share": 0.4, "nitrogen": 0}, "what": "one periodic stack of amorphous Ti₀.₆Hf₀.₄O₂ and GaN(0001), with two interfaces", "formula": "Ga120Hf14Ti21H18N120O79", "method": "Quenched from the melt with the learned potential PET-MAD, and partly relaxed in r²SCAN with the channel's inner planes held. The barriers use this stack's line-up, HSE06 edges for the channel, and dielectric-dependent PBE0 edges for the vibrating glass. The channel is two mirrored halves, whose backs are capped with hydrogen and face each other across a gap.", "check_against_measurements": {"summary": "Barriers for holes were compared with 18 photoemission values from three groups, mostly of simple oxides on GaN. A change of insulator within one group's values was 0.63 eV off, against 1.03 eV for predicting no change, but among the metal oxides alone it was hardly better than predicting no change. Barriers for electrons failed the same check (1.6 eV off, no better than no change), and oxynitrides, the interface's own dipole and the other properties are unchecked.", "properties": {"barrier for holes": {"bar": "missed, with an error in a change of 0.63 eV, where 0.5 was allowed and predicting no change gives 1.03", "least_change_taken_as_resolved": "0.65 eV"}}, "failed": {"barrier for electrons": "an error in a change of 1.63 eV, against a bar of 0.50 and 1.60 for predicting no change"}}, "known_limit": "Against 12 measured cases on GaN and SiC, ten of this method's conduction edges were within about 0.8 eV, as often high as low. MgO's was about 3 eV too low, and that of an oxide of Al and Ti 1.5 eV too high. So a change in the barrier for electrons between insulators was no better than predicting none.", "caveats": ["By our own rule, a cell is partly crystallised if its cations' strongest Bragg peak is over half a perfect crystal's. Glassy ones have 0.15 to 0.4 of it, and some lie between.", "The hybrid's gaps of these glasses can miss those of real films by about 2 eV either way. Silica's is 9.9 eV against a measured 8.9 (Afanas'ev and Stesmans, 2000), and MgO's barriers on GaN are 2.3 eV for holes and 0.1 for electrons, against a measured 1.2 and 2.8 (Supardan and colleagues, 2019)."], "against_photoemission": "This very pair wasn't compared. In the check's TiO₂ on GaN, the insulator's conduction edge over the channel's valence edge is 0.53 eV above one group's measured value, and the barrier for holes is 0.34 eV above one group's measured value. This design may miss by another amount.", "quench_ps": 13.8, "partly_crystallised": false, "strongest_bragg_peak_of_the_cations": 0.393, "barriers_ev": {"electrons": 1.017, "holes": 0.743}, "r2scan_gap_at_one_k_point_ev": 2.336, "largest_force_left_ev_angstrom": 0.114, "structure_from_learned_potential": {"lattice_angstrom": [[9.567, 5.524, 0.0], [-9.567, 5.524, 0.0], [0.0, 0.0, 45.276]], "sites_fractional": [["Ga", 0.9973, 0.4977, 0.6195], ["Ga", 0.1574, 0.8322, 0.6206], ["Ga", 0.0001, 0.0047, 0.6164], ["Ga", 0.1682, 0.335, 0.6188], ["Ga", 0.332, 0.6679, 0.6186], ["Ga", 0.329, 0.1632, 0.6199], ["Ga", 0.4965, 0.4978, 0.6184], ["Ga", 0.6682, 0.8372, 0.6197], ["Ga", 0.4923, 0.9955, 0.6206], ["Ga", 0.6609, 0.328, 0.6185], ["Ga", 0.827, 0.6634, 0.6198], ["Ga", 0.8307, 0.1678, 0.6204], ["N", 0.1621, 0.6676, 0.6058], ["N", 0.326, 0.9952, 0.6057], ["N", 0.1695, 0.1704, 0.6042], ["N", 0.3335, 0.5031, 0.6044], ["N", 0.5002, 0.8346, 0.6058], ["N", 0.4957, 0.329, 0.6049], ["N", 0.6634, 0.6675, 0.6059], ["N", 0.8322, 0.0039, 0.6044], ["N", 0.6615, 0.1611, 0.6059], ["N", 0.8292, 0.496, 0.6056], ["N", 0.9925, 0.8316, 0.6053], ["N", 0.9988, 0.3324, 0.6058], ["Ga", 0.166, 0.6671, 0.5626], ["Ga", 0.3323, 0.9993, 0.5626], ["Ga", 0.168, 0.1678, 0.5617], ["Ga", 0.3336, 0.5006, 0.5619], ["Ga", 0.5004, 0.8339, 0.5626], ["Ga", 0.4992, 0.3323, 0.5621], ["Ga", 0.6665, 0.6671, 0.5625], ["Ga", 0.8329, 0.0008, 0.5619], ["Ga", 0.6661, 0.1654, 0.5626], ["Ga", 0.833, 0.4994, 0.5624], ["Ga", 0.9993, 0.8327, 0.5622], ["Ga", 0.9997, 0.3329, 0.5625], ["N", 0.0, 0.5, 0.5482], ["N", 0.1667, 0.8333, 0.5482], ["N", 0.0, 0.0, 0.5482], ["N", 0.1667, 0.3333, 0.5482], ["N", 0.3333, 0.6667, 0.5482], ["N", 0.3333, 0.1667, 0.5482], ["N", 0.5, 0.5, 0.5482], ["N", 0.6667, 0.8333, 0.5482], ["N", 0.5, 0.0, 0.5482], ["N", 0.6667, 0.3333, 0.5482], ["N", 0.8333, 0.6667, 0.5482], ["N", 0.8333, 0.1667, 0.5482], ["Ga", 0.0, 0.5, 0.505], ["Ga", 0.1667, 0.8333, 0.505], ["Ga", 0.0, 0.0, 0.505], ["Ga", 0.1667, 0.3333, 0.505], ["Ga", 0.3333, 0.6667, 0.505], ["Ga", 0.3333, 0.1667, 0.505], ["Ga", 0.5, 0.5, 0.505], ["Ga", 0.6667, 0.8333, 0.505], ["Ga", 0.5, 0.0, 0.505], ["Ga", 0.6667, 0.3333, 0.505], ["Ga", 0.8333, 0.6667, 0.505], ["Ga", 0.8333, 0.1667, 0.505], ["N", 0.1667, 0.6667, 0.4908], ["N", 0.3333, 1.0, 0.4908], ["N", 0.1667, 0.1667, 0.4908], ["N", 0.3333, 0.5, 0.4908], ["N", 0.5, 0.8333, 0.4908], ["N", 0.5, 0.3333, 0.4908], ["N", 0.6667, 0.6667, 0.4908], ["N", 0.8333, 1.0, 0.4908], ["N", 0.6667, 0.1667, 0.4908], ["N", 0.8333, 0.5, 0.4908], ["N", 0.0, 0.8333, 0.4908], ["N", 1.0, 0.3333, 0.4908], ["Ga", 0.1667, 0.6667, 0.4476], ["Ga", 0.3333, 1.0, 0.4476], ["Ga", 0.1667, 0.1667, 0.4476], ["Ga", 0.3333, 0.5, 0.4476], ["Ga", 0.5, 0.8333, 0.4476], ["Ga", 0.5, 0.3333, 0.4476], ["Ga", 0.6667, 0.6667, 0.4476], ["Ga", 0.8333, 1.0, 0.4476], ["Ga", 0.6667, 0.1667, 0.4476], ["Ga", 0.8333, 0.5, 0.4476], ["Ga", 0.0, 0.8333, 0.4476], ["Ga", 1.0, 0.3333, 0.4476], ["N", 0.0, 0.5, 0.4335], ["N", 0.1667, 0.8333, 0.4335], ["N", 0.0, 0.0, 0.4335], ["N", 0.1667, 0.3333, 0.4335], ["N", 0.3333, 0.6667, 0.4335], ["N", 0.3333, 0.1667, 0.4335], ["N", 0.5, 0.5, 0.4335], ["N", 0.6667, 0.8333, 0.4335], ["N", 0.5, 0.0, 0.4335], ["N", 0.6667, 0.3333, 0.4335], ["N", 0.8333, 0.6667, 0.4335], ["N", 0.8333, 0.1667, 0.4335], ["Ga", 0.0, 0.5, 0.3902], ["Ga", 0.1667, 0.8333, 0.3902], ["Ga", 0.0, 0.0, 0.3902], ["Ga", 0.1667, 0.3333, 0.3902], ["Ga", 0.3333, 0.6667, 0.3902], ["Ga", 0.3333, 0.1667, 0.3902], ["Ga", 0.5, 0.5, 0.3902], ["Ga", 0.6667, 0.8333, 0.3902], ["Ga", 0.5, 0.0, 0.3902], ["Ga", 0.6667, 0.3333, 0.3902], ["Ga", 0.8333, 0.6667, 0.3902], ["Ga", 0.8333, 0.1667, 0.3902], ["N", 0.1667, 0.6667, 0.3761], ["N", 0.3333, 1.0, 0.3761], ["N", 0.1667, 0.1667, 0.3761], ["N", 0.3333, 0.5, 0.3761], ["N", 0.5, 0.8333, 0.3761], ["N", 0.5, 0.3333, 0.3761], ["N", 0.6667, 0.6667, 0.3761], ["N", 0.8333, 1.0, 0.3761], ["N", 0.6667, 0.1667, 0.3761], ["N", 0.8333, 0.5, 0.3761], ["N", 0.0, 0.8333, 0.3761], ["N", 1.0, 0.3333, 0.3761], ["H", 0.3333, 1.0, 0.3536], ["H", 0.1667, 0.1667, 0.3536], ["H", 0.3333, 0.5, 0.3536], ["H", 0.5, 0.8333, 0.3536], ["H", 0.6667, 0.6667, 0.3536], ["H", 0.6667, 0.1667, 0.3536], ["H", 0.8333, 0.5, 0.3536], ["H", 0.0, 0.8333, 0.3536], ["H", 1.0, 0.3333, 0.3536], ["Ga", 0.0061, 0.5036, 0.9991], ["Ga", 0.1632, 0.8315, 0.9993], ["Ga", 0.9978, 0.9968, 0.0015], ["Ga", 0.1654, 0.3326, 0.0006], ["Ga", 0.3355, 0.6765, 0.0007], ["Ga", 0.3336, 0.1657, 0.0014], ["Ga", 0.498, 0.4994, 0.9995], ["Ga", 0.6644, 0.8334, 0.9988], ["Ga", 0.5022, 0.0032, 0.0009], ["Ga", 0.665, 0.3359, 0.9992], ["Ga", 0.8332, 0.6678, 0.0007], ["Ga", 0.8321, 0.1714, 0.9996], ["N", 0.1664, 0.6688, 0.015], ["N", 0.3321, 0.9973, 0.0136], ["N", 0.166, 0.1665, 0.0147], ["N", 0.3314, 0.5038, 0.0127], ["N", 0.504, 0.8382, 0.0152], ["N", 0.4991, 0.3333, 0.0146], ["N", 0.6647, 0.6676, 0.0135], ["N", 0.8314, 0.0021, 0.0126], ["N", 0.6669, 0.1711, 0.0145], ["N", 0.8352, 0.4999, 0.0127], ["N", 0.9995, 0.833, 0.0154], ["N", 0.0002, 0.3345, 0.0143], ["Ga", 0.1664, 0.6669, 0.0575], ["Ga", 0.3329, 0.999, 0.0572], ["Ga", 0.1666, 0.1667, 0.0577], ["Ga", 0.3332, 0.5007, 0.0568], ["Ga", 0.5009, 0.8341, 0.0577], ["Ga", 0.5004, 0.3335, 0.0574], ["Ga", 0.6664, 0.6671, 0.0569], ["Ga", 0.8326, 0.0002, 0.0568], ["Ga", 0.6669, 0.1675, 0.0574], ["Ga", 0.8339, 0.4997, 0.0567], ["Ga", 0.0004, 0.8331, 0.0578], ["Ga", 1.0, 0.3337, 0.0572], ["N", 0.0, 0.5, 0.0715], ["N", 0.1667, 0.8333, 0.0715], ["N", 0.0, 0.0, 0.0715], ["N", 0.1667, 0.3333, 0.0715], ["N", 0.3333, 0.6667, 0.0715], ["N", 0.3333, 0.1667, 0.0715], ["N", 0.5, 0.5, 0.0715], ["N", 0.6667, 0.8333, 0.0715], ["N", 0.5, 0.0, 0.0715], ["N", 0.6667, 0.3333, 0.0715], ["N", 0.8333, 0.6667, 0.0715], ["N", 0.8333, 0.1667, 0.0715], ["Ga", 0.0, 0.5, 0.1147], ["Ga", 0.1667, 0.8333, 0.1147], ["Ga", 0.0, 0.0, 0.1147], ["Ga", 0.1667, 0.3333, 0.1147], ["Ga", 0.3333, 0.6667, 0.1147], ["Ga", 0.3333, 0.1667, 0.1147], ["Ga", 0.5, 0.5, 0.1147], ["Ga", 0.6667, 0.8333, 0.1147], ["Ga", 0.5, 0.0, 0.1147], ["Ga", 0.6667, 0.3333, 0.1147], ["Ga", 0.8333, 0.6667, 0.1147], ["Ga", 0.8333, 0.1667, 0.1147], ["N", 0.1667, 0.6667, 0.1289], ["N", 0.3333, 1.0, 0.1289], ["N", 0.1667, 0.1667, 0.1289], ["N", 0.3333, 0.5, 0.1289], ["N", 0.5, 0.8333, 0.1289], ["N", 0.5, 0.3333, 0.1289], ["N", 0.6667, 0.6667, 0.1289], ["N", 0.8333, 1.0, 0.1289], ["N", 0.6667, 0.1667, 0.1289], ["N", 0.8333, 0.5, 0.1289], ["N", 0.0, 0.8333, 0.1289], ["N", 1.0, 0.3333, 0.1289], ["Ga", 0.1667, 0.6667, 0.1721], ["Ga", 0.3333, 1.0, 0.1721], ["Ga", 0.1667, 0.1667, 0.1721], ["Ga", 0.3333, 0.5, 0.1721], ["Ga", 0.5, 0.8333, 0.1721], ["Ga", 0.5, 0.3333, 0.1721], ["Ga", 0.6667, 0.6667, 0.1721], ["Ga", 0.8333, 1.0, 0.1721], ["Ga", 0.6667, 0.1667, 0.1721], ["Ga", 0.8333, 0.5, 0.1721], ["Ga", 0.0, 0.8333, 0.1721], ["Ga", 1.0, 0.3333, 0.1721], ["N", 0.0, 0.5, 0.1862], ["N", 0.1667, 0.8333, 0.1862], ["N", 0.0, 0.0, 0.1862], ["N", 0.1667, 0.3333, 0.1862], ["N", 0.3333, 0.6667, 0.1862], ["N", 0.3333, 0.1667, 0.1862], ["N", 0.5, 0.5, 0.1862], ["N", 0.6667, 0.8333, 0.1862], ["N", 0.5, 0.0, 0.1862], ["N", 0.6667, 0.3333, 0.1862], ["N", 0.8333, 0.6667, 0.1862], ["N", 0.8333, 0.1667, 0.1862], ["Ga", 0.0, 0.5, 0.2295], ["Ga", 0.1667, 0.8333, 0.2295], ["Ga", 0.0, 0.0, 0.2295], ["Ga", 0.1667, 0.3333, 0.2295], ["Ga", 0.3333, 0.6667, 0.2295], ["Ga", 0.3333, 0.1667, 0.2295], ["Ga", 0.5, 0.5, 0.2295], ["Ga", 0.6667, 0.8333, 0.2295], ["Ga", 0.5, 0.0, 0.2295], ["Ga", 0.6667, 0.3333, 0.2295], ["Ga", 0.8333, 0.6667, 0.2295], ["Ga", 0.8333, 0.1667, 0.2295], ["N", 0.1667, 0.6667, 0.2436], ["N", 0.3333, 1.0, 0.2436], ["N", 0.1667, 0.1667, 0.2436], ["N", 0.3333, 0.5, 0.2436], ["N", 0.5, 0.8333, 0.2436], ["N", 0.5, 0.3333, 0.2436], ["N", 0.6667, 0.6667, 0.2436], ["N", 0.8333, 1.0, 0.2436], ["N", 0.6667, 0.1667, 0.2436], ["N", 0.8333, 0.5, 0.2436], ["N", 0.0, 0.8333, 0.2436], ["N", 1.0, 0.3333, 0.2436], ["H", 0.3333, 1.0, 0.2661], ["H", 0.1667, 0.1667, 0.2661], ["H", 0.3333, 0.5, 0.2661], ["H", 0.5, 0.8333, 0.2661], ["H", 0.6667, 0.6667, 0.2661], ["H", 0.6667, 0.1667, 0.2661], ["H", 0.8333, 0.5, 0.2661], ["H", 0.0, 0.8333, 0.2661], ["H", 1.0, 0.3333, 0.2661], ["O", 0.3269, 0.6808, 0.6588], ["O", 0.8317, 0.6272, 0.7854], ["O", 0.6403, 0.2923, 0.6594], ["O", 0.8735, 0.0938, 0.718], ["O", 0.4981, 0.5408, 0.9007], ["O", 0.6796, 0.8359, 0.8773], ["Ti", 0.6461, 0.4933, 0.6849], ["Ti", 0.665, 0.1889, 0.936], ["O", 0.0186, 0.0502, 0.656], ["Ti", 0.1826, 0.8806, 0.749], ["O", 0.0335, 0.8162, 0.8246], ["O", 0.0093, 0.982, 0.9605], ["Hf", 0.0092, 0.3378, 0.9331], ["O", 0.495, 0.4241, 0.8248], ["O", 0.3145, 0.8956, 0.9138], ["O", 0.9388, 0.249, 0.7964], ["O", 0.8424, 0.3342, 0.9102], ["Hf", 0.8114, 0.0399, 0.8834], ["O", 0.8379, 0.1555, 0.847], ["Ti", 0.8424, 0.7335, 0.8166], ["O", 0.2091, 0.374, 0.6584], ["O", 0.286, 0.9446, 0.7096], ["O", 0.7639, 0.6428, 0.8526], ["Hf", 0.1519, 0.1499, 0.8749], ["O", 0.2703, 0.0022, 0.7775], ["Ti", 0.3536, 0.8191, 0.6876], ["O", 0.8513, 0.7927, 0.9076], ["O", 0.6343, 0.8351, 0.9579], ["O", 0.6168, 0.1507, 0.7072], ["O", 0.0004, 0.5091, 0.8006], ["Hf", 0.9902, 0.2651, 0.751], ["O", 0.1327, 0.287, 0.9596], ["O", 0.3112, 0.1497, 0.9604], ["O", 0.1631, 0.5018, 0.9089], ["O", 0.0587, 0.5109, 0.9594], ["O", 0.9954, 0.6909, 0.728], ["O", 0.1306, 0.8021, 0.9591], ["O", 0.9166, 0.901, 0.6981], ["O", 0.2362, 0.3566, 0.8648], ["O", 0.7208, 0.8296, 0.7451], ["Ti", 0.3512, 0.4563, 0.8337], ["Hf", 0.8161, 0.295, 0.6971], ["O", 0.0281, 0.3563, 0.704], ["O", 0.4868, 0.3192, 0.7014], ["O", 0.0113, 0.667, 0.9114], ["Ti", 0.9736, 0.8018, 0.9366], ["O", 0.1089, 0.4959, 0.7535], ["Hf", 0.8705, 0.348, 0.8262], ["O", 0.9685, 0.0749, 0.7694], ["O", 0.8309, 0.2122, 0.9592], ["O", 0.3064, 0.2511, 0.9109], ["O", 0.8121, 0.6273, 0.66], ["O", 0.1927, 0.1935, 0.7033], ["Hf", 0.9373, 0.5447, 0.7613], ["Ti", 0.264, 0.4938, 0.7649], ["O", 0.1927, 0.3186, 0.755], ["Ti", 0.1794, 0.4965, 0.6857], ["Ti", 0.5569, 0.7089, 0.7278], ["O", 0.8222, 0.881, 0.8089], ["Hf", 0.8584, 0.5001, 0.8879], ["O", 0.6284, 0.6078, 0.7087], ["O", 0.7199, 0.3495, 0.8561], ["O", 0.5184, 0.1936, 0.912], ["O", 0.7087, 0.8781, 0.6593], ["O", 0.6437, 0.3244, 0.9578], ["O", 0.5005, 0.4689, 0.6583], ["Hf", 0.9524, 0.0841, 0.816], ["O", 0.1804, 0.662, 0.7002], ["Ti", 0.5911, 0.3258, 0.8265], ["O", 0.4003, 0.6172, 0.8537], ["Ti", 0.4972, 0.1625, 0.6835], ["O", 0.0813, 0.9574, 0.7363], ["O", 0.4808, 0.8103, 0.7096], ["O", 0.317, 0.1448, 0.6611], ["O", 0.9892, 0.5406, 0.8523], ["O", 0.1204, 0.7312, 0.7764], ["O", 0.485, 0.4716, 0.9602], ["Hf", 0.5149, 0.3826, 0.9272], ["O", 0.2662, 0.8262, 0.8287], ["O", 0.2811, 0.0655, 0.8676], ["O", 0.9575, 0.0167, 0.8607], ["O", 0.8343, 0.1702, 0.6619], ["O", 0.4601, 0.1501, 0.8228], ["Ti", 0.348, 0.5611, 0.8911], ["O", 0.1109, 0.8265, 0.6615], ["Ti", 0.5224, 0.871, 0.9372], ["Ti", 0.1604, 0.1412, 0.9431], ["O", 0.3511, 0.747, 0.9626], ["O", 0.8504, 0.3381, 0.7423], ["O", 0.7975, 0.4677, 0.7007], ["O", 0.323, 0.4914, 0.7061], ["O", 0.0001, 0.4943, 0.6608], ["Ti", 0.0982, 0.6897, 0.8202], ["O", 0.4013, 0.727, 0.9098], ["O", 0.1284, 0.0034, 0.913], ["O", 0.7229, 0.3418, 0.7999], ["O", 0.1553, 0.1306, 0.8256], ["O", 0.2541, 0.4757, 0.8049], ["Ti", 0.8577, 0.0148, 0.677], ["O", 0.4514, 0.6266, 0.7583], ["O", 0.8427, 0.6858, 0.9606], ["O", 0.0039, 0.1741, 0.907], ["O", 0.6592, 0.0329, 0.9126], ["Hf", 0.9835, 0.6438, 0.6854], ["Ti", 0.6966, 0.6848, 0.8866], ["Ti", 0.3274, 0.0563, 0.9065], ["O", 0.6976, 0.5067, 0.9054], ["Hf", 0.2598, 0.0092, 0.8217], ["O", 0.537, 0.0302, 0.9597], ["Ti", 0.8995, 0.9545, 0.7382], ["Hf", 0.1953, 0.6911, 0.9313], ["O", 0.452, 0.9837, 0.6613], ["Ti", 0.331, 0.3437, 0.6869], ["Hf", 0.1359, 0.0012, 0.6901]]}, "structure_after_r2scan": {"lattice_angstrom": [[9.567, 5.524, 0.0], [-9.567, 5.524, 0.0], [0.0, 0.0, 45.276]], "sites_fractional": [["Ga", 0.9974, 0.4952, 0.6203], ["Ga", 0.1578, 0.8294, 0.6212], ["Ga", 0.001, 0.0026, 0.6166], ["Ga", 0.1692, 0.333, 0.619], ["Ga", 0.3325, 0.6654, 0.6191], ["Ga", 0.3298, 0.1611, 0.6201], ["Ga", 0.4971, 0.4951, 0.6188], ["Ga", 0.6687, 0.8345, 0.6202], ["Ga", 0.4926, 0.9931, 0.6208], ["Ga", 0.6612, 0.3258, 0.6183], ["Ga", 0.8279, 0.6611, 0.6205], ["Ga", 0.8315, 0.1653, 0.6207], ["N", 0.1624, 0.6652, 0.6063], ["N", 0.3263, 0.993, 0.606], ["N", 0.17, 0.1685, 0.6044], ["N", 0.3344, 0.501, 0.6048], ["N", 0.5007, 0.8324, 0.6062], ["N", 0.496, 0.3269, 0.6048], ["N", 0.6644, 0.6652, 0.6063], ["N", 0.8328, 0.0016, 0.6048], ["N", 0.6623, 0.1586, 0.606], ["N", 0.8301, 0.4943, 0.6059], ["N", 0.9934, 0.8294, 0.6057], ["N", 0.9996, 0.3306, 0.6062], ["Ga", 0.1659, 0.6668, 0.5629], ["Ga", 0.3322, 0.999, 0.5628], ["Ga", 0.1681, 0.1678, 0.5618], ["Ga", 0.3338, 0.5004, 0.5621], ["Ga", 0.5005, 0.8337, 0.5628], ["Ga", 0.4991, 0.3321, 0.5621], ["Ga", 0.6667, 0.6669, 0.5628], ["Ga", 0.8328, 0.0006, 0.5621], ["Ga", 0.6661, 0.165, 0.5627], ["Ga", 0.8332, 0.4994, 0.5626], ["Ga", 0.9992, 0.8323, 0.5625], ["Ga", 0.9998, 0.3329, 0.5628], ["N", 0.0, 0.5, 0.5482], ["N", 0.1667, 0.8333, 0.5482], ["N", 0.0, 0.0, 0.5482], ["N", 0.1667, 0.3333, 0.5482], ["N", 0.3333, 0.6667, 0.5482], ["N", 0.3333, 0.1667, 0.5482], ["N", 0.5, 0.5, 0.5482], ["N", 0.6667, 0.8333, 0.5482], ["N", 0.5, 0.0, 0.5482], ["N", 0.6667, 0.3333, 0.5482], ["N", 0.8333, 0.6667, 0.5482], ["N", 0.8333, 0.1667, 0.5482], ["Ga", 0.0, 0.5, 0.505], ["Ga", 0.1667, 0.8333, 0.505], ["Ga", 0.0, 0.0, 0.505], ["Ga", 0.1667, 0.3333, 0.505], ["Ga", 0.3333, 0.6667, 0.505], ["Ga", 0.3333, 0.1667, 0.505], ["Ga", 0.5, 0.5, 0.505], ["Ga", 0.6667, 0.8333, 0.505], ["Ga", 0.5, 0.0, 0.505], ["Ga", 0.6667, 0.3333, 0.505], ["Ga", 0.8333, 0.6667, 0.505], ["Ga", 0.8333, 0.1667, 0.505], ["N", 0.1667, 0.6667, 0.4908], ["N", 0.3333, 1.0, 0.4908], ["N", 0.1667, 0.1667, 0.4908], ["N", 0.3333, 0.5, 0.4908], ["N", 0.5, 0.8333, 0.4908], ["N", 0.5, 0.3333, 0.4908], ["N", 0.6667, 0.6667, 0.4908], ["N", 0.8333, 1.0, 0.4908], ["N", 0.6667, 0.1667, 0.4908], ["N", 0.8333, 0.5, 0.4908], ["N", 0.0, 0.8333, 0.4908], ["N", 1.0, 0.3333, 0.4908], ["Ga", 0.1667, 0.6667, 0.4476], ["Ga", 0.3333, 1.0, 0.4476], ["Ga", 0.1667, 0.1667, 0.4476], ["Ga", 0.3333, 0.5, 0.4476], ["Ga", 0.5, 0.8333, 0.4476], ["Ga", 0.5, 0.3333, 0.4476], ["Ga", 0.6667, 0.6667, 0.4476], ["Ga", 0.8333, 1.0, 0.4476], ["Ga", 0.6667, 0.1667, 0.4476], ["Ga", 0.8333, 0.5, 0.4476], ["Ga", 0.0, 0.8333, 0.4476], ["Ga", 1.0, 0.3333, 0.4476], ["N", 0.0, 0.5, 0.4335], ["N", 0.1667, 0.8333, 0.4335], ["N", 0.0, 0.0, 0.4335], ["N", 0.1667, 0.3333, 0.4335], ["N", 0.3333, 0.6667, 0.4335], ["N", 0.3333, 0.1667, 0.4335], ["N", 0.5, 0.5, 0.4335], ["N", 0.6667, 0.8333, 0.4335], ["N", 0.5, 0.0, 0.4335], ["N", 0.6667, 0.3333, 0.4335], ["N", 0.8333, 0.6667, 0.4335], ["N", 0.8333, 0.1667, 0.4335], ["Ga", 0.0, 0.5, 0.3902], ["Ga", 0.1667, 0.8333, 0.3902], ["Ga", 0.0, 0.0, 0.3902], ["Ga", 0.1667, 0.3333, 0.3902], ["Ga", 0.3333, 0.6667, 0.3902], ["Ga", 0.3333, 0.1667, 0.3902], ["Ga", 0.5, 0.5, 0.3902], ["Ga", 0.6667, 0.8333, 0.3902], ["Ga", 0.5, 0.0, 0.3902], ["Ga", 0.6667, 0.3333, 0.3902], ["Ga", 0.8333, 0.6667, 0.3902], ["Ga", 0.8333, 0.1667, 0.3902], ["N", 0.1667, 0.6667, 0.3761], ["N", 0.3333, 1.0, 0.3761], ["N", 0.1667, 0.1667, 0.3761], ["N", 0.3333, 0.5, 0.3761], ["N", 0.5, 0.8333, 0.3761], ["N", 0.5, 0.3333, 0.3761], ["N", 0.6667, 0.6667, 0.3761], ["N", 0.8333, 1.0, 0.3761], ["N", 0.6667, 0.1667, 0.3761], ["N", 0.8333, 0.5, 0.3761], ["N", 0.0, 0.8333, 0.3761], ["N", 1.0, 0.3333, 0.3761], ["H", 0.3333, 1.0, 0.3536], ["H", 0.1667, 0.1667, 0.3536], ["H", 0.3333, 0.5, 0.3536], ["H", 0.5, 0.8333, 0.3536], ["H", 0.6667, 0.6667, 0.3536], ["H", 0.6667, 0.1667, 0.3536], ["H", 0.8333, 0.5, 0.3536], ["H", 0.0, 0.8333, 0.3536], ["H", 1.0, 0.3333, 0.3536], ["Ga", 0.0087, 0.5049, 0.9987], ["Ga", 0.1658, 0.8328, 0.9995], ["Ga", 0.0023, 0.9995, 0.0013], ["Ga", 0.168, 0.3342, 0.0006], ["Ga", 0.3377, 0.6779, 0.0004], ["Ga", 0.3365, 0.1684, 0.0014], ["Ga", 0.5012, 0.5008, 0.9999], ["Ga", 0.6663, 0.8341, 0.9989], ["Ga", 0.5054, 0.0047, 0.0003], ["Ga", 0.6675, 0.3363, 0.9993], ["Ga", 0.836, 0.67, 0.0009], ["Ga", 0.8351, 0.1731, 0.9994], ["N", 0.1686, 0.67, 0.0149], ["N", 0.3352, 0.9996, 0.0133], ["N", 0.1689, 0.1686, 0.0149], ["N", 0.3341, 0.5053, 0.0128], ["N", 0.506, 0.8397, 0.0151], ["N", 0.5022, 0.3348, 0.0149], ["N", 0.6676, 0.6692, 0.0138], ["N", 0.8346, 0.0033, 0.0124], ["N", 0.6699, 0.1719, 0.0145], ["N", 0.838, 0.5016, 0.0126], ["N", 0.0025, 0.8352, 0.0155], ["N", 0.0028, 0.3362, 0.0142], ["Ga", 0.1666, 0.667, 0.0574], ["Ga", 0.3334, 0.9993, 0.0569], ["Ga", 0.167, 0.167, 0.0577], ["Ga", 0.3334, 0.501, 0.0567], ["Ga", 0.501, 0.8343, 0.0575], ["Ga", 0.5007, 0.3336, 0.0575], ["Ga", 0.6667, 0.6673, 0.057], ["Ga", 0.833, 0.0004, 0.0566], ["Ga", 0.6671, 0.1675, 0.0572], ["Ga", 0.8343, 0.4999, 0.0565], ["Ga", 0.0007, 0.8335, 0.0578], ["Ga", 0.0003, 0.334, 0.0571], ["N", 0.0, 0.5, 0.0715], ["N", 0.1667, 0.8333, 0.0715], ["N", 0.0, 0.0, 0.0715], ["N", 0.1667, 0.3333, 0.0715], ["N", 0.3333, 0.6667, 0.0715], ["N", 0.3333, 0.1667, 0.0715], ["N", 0.5, 0.5, 0.0715], ["N", 0.6667, 0.8333, 0.0715], ["N", 0.5, 0.0, 0.0715], ["N", 0.6667, 0.3333, 0.0715], ["N", 0.8333, 0.6667, 0.0715], ["N", 0.8333, 0.1667, 0.0715], ["Ga", 0.0, 0.5, 0.1147], ["Ga", 0.1667, 0.8333, 0.1147], ["Ga", 0.0, 0.0, 0.1147], ["Ga", 0.1667, 0.3333, 0.1147], ["Ga", 0.3333, 0.6667, 0.1147], ["Ga", 0.3333, 0.1667, 0.1147], ["Ga", 0.5, 0.5, 0.1147], ["Ga", 0.6667, 0.8333, 0.1147], ["Ga", 0.5, 0.0, 0.1147], ["Ga", 0.6667, 0.3333, 0.1147], ["Ga", 0.8333, 0.6667, 0.1147], ["Ga", 0.8333, 0.1667, 0.1147], ["N", 0.1667, 0.6667, 0.1289], ["N", 0.3333, 1.0, 0.1289], ["N", 0.1667, 0.1667, 0.1289], ["N", 0.3333, 0.5, 0.1289], ["N", 0.5, 0.8333, 0.1289], ["N", 0.5, 0.3333, 0.1289], ["N", 0.6667, 0.6667, 0.1289], ["N", 0.8333, 1.0, 0.1289], ["N", 0.6667, 0.1667, 0.1289], ["N", 0.8333, 0.5, 0.1289], ["N", 0.0, 0.8333, 0.1289], ["N", 1.0, 0.3333, 0.1289], ["Ga", 0.1667, 0.6667, 0.1721], ["Ga", 0.3333, 1.0, 0.1721], ["Ga", 0.1667, 0.1667, 0.1721], ["Ga", 0.3333, 0.5, 0.1721], ["Ga", 0.5, 0.8333, 0.1721], ["Ga", 0.5, 0.3333, 0.1721], ["Ga", 0.6667, 0.6667, 0.1721], ["Ga", 0.8333, 1.0, 0.1721], ["Ga", 0.6667, 0.1667, 0.1721], ["Ga", 0.8333, 0.5, 0.1721], ["Ga", 0.0, 0.8333, 0.1721], ["Ga", 1.0, 0.3333, 0.1721], ["N", 0.0, 0.5, 0.1862], ["N", 0.1667, 0.8333, 0.1862], ["N", 0.0, 0.0, 0.1862], ["N", 0.1667, 0.3333, 0.1862], ["N", 0.3333, 0.6667, 0.1862], ["N", 0.3333, 0.1667, 0.1862], ["N", 0.5, 0.5, 0.1862], ["N", 0.6667, 0.8333, 0.1862], ["N", 0.5, 0.0, 0.1862], ["N", 0.6667, 0.3333, 0.1862], ["N", 0.8333, 0.6667, 0.1862], ["N", 0.8333, 0.1667, 0.1862], ["Ga", 0.0, 0.5, 0.2295], ["Ga", 0.1667, 0.8333, 0.2295], ["Ga", 0.0, 0.0, 0.2295], ["Ga", 0.1667, 0.3333, 0.2295], ["Ga", 0.3333, 0.6667, 0.2295], ["Ga", 0.3333, 0.1667, 0.2295], ["Ga", 0.5, 0.5, 0.2295], ["Ga", 0.6667, 0.8333, 0.2295], ["Ga", 0.5, 0.0, 0.2295], ["Ga", 0.6667, 0.3333, 0.2295], ["Ga", 0.8333, 0.6667, 0.2295], ["Ga", 0.8333, 0.1667, 0.2295], ["N", 0.1667, 0.6667, 0.2436], ["N", 0.3333, 1.0, 0.2436], ["N", 0.1667, 0.1667, 0.2436], ["N", 0.3333, 0.5, 0.2436], ["N", 0.5, 0.8333, 0.2436], ["N", 0.5, 0.3333, 0.2436], ["N", 0.6667, 0.6667, 0.2436], ["N", 0.8333, 1.0, 0.2436], ["N", 0.6667, 0.1667, 0.2436], ["N", 0.8333, 0.5, 0.2436], ["N", 0.0, 0.8333, 0.2436], ["N", 1.0, 0.3333, 0.2436], ["H", 0.3333, 1.0, 0.2661], ["H", 0.1667, 0.1667, 0.2661], ["H", 0.3333, 0.5, 0.2661], ["H", 0.5, 0.8333, 0.2661], ["H", 0.6667, 0.6667, 0.2661], ["H", 0.6667, 0.1667, 0.2661], ["H", 0.8333, 0.5, 0.2661], ["H", 0.0, 0.8333, 0.2661], ["H", 1.0, 0.3333, 0.2661], ["O", 0.3261, 0.6716, 0.6594], ["O", 0.8591, 0.6239, 0.7935], ["O", 0.6383, 0.2883, 0.6588], ["O", 0.8751, 0.085, 0.7184], ["O", 0.5061, 0.5451, 0.9013], ["O", 0.6836, 0.8295, 0.8745], ["Ti", 0.6476, 0.4856, 0.6846], ["Ti", 0.6783, 0.1953, 0.9349], ["O", 0.0196, 0.0417, 0.6564], ["Ti", 0.188, 0.8739, 0.7495], ["O", 0.056, 0.8288, 0.827], ["O", 0.0257, 0.9904, 0.9607], ["Hf", 0.0154, 0.3414, 0.9322], ["O", 0.526, 0.4393, 0.8264], ["O", 0.3273, 0.9, 0.9152], ["O", 0.95, 0.2446, 0.7972], ["O", 0.8477, 0.3425, 0.9106], ["Hf", 0.8248, 0.0294, 0.8844], ["O", 0.857, 0.1564, 0.8491], ["Ti", 0.8646, 0.7379, 0.822], ["O", 0.2094, 0.3652, 0.6588], ["O", 0.2861, 0.9352, 0.7101], ["O", 0.8002, 0.6501, 0.8599], ["Hf", 0.1675, 0.1525, 0.8738], ["O", 0.281, 0.0005, 0.777], ["Ti", 0.353, 0.8112, 0.688], ["O", 0.8507, 0.822, 0.9115], ["O", 0.6352, 0.8324, 0.9583], ["O", 0.6219, 0.1472, 0.7069], ["O", 0.0337, 0.5088, 0.8034], ["Hf", 0.9949, 0.2548, 0.7513], ["O", 0.1399, 0.2929, 0.9597], ["O", 0.3232, 0.1668, 0.9605], ["O", 0.1726, 0.5062, 0.9088], ["O", 0.0623, 0.5133, 0.9591], ["O", 0.9906, 0.6678, 0.7302], ["O", 0.137, 0.8066, 0.9593], ["O", 0.9189, 0.8938, 0.6985], ["O", 0.2562, 0.3609, 0.8644], ["O", 0.7218, 0.8219, 0.7459], ["Ti", 0.3736, 0.4629, 0.8335], ["Hf", 0.8226, 0.2902, 0.6977], ["O", 0.0335, 0.3481, 0.7046], ["O", 0.4881, 0.3115, 0.7016], ["O", 0.0161, 0.6778, 0.9114], ["Ti", 0.9827, 0.8097, 0.9369], ["O", 0.1164, 0.485, 0.7547], ["Hf", 0.8921, 0.3496, 0.8276], ["O", 0.9686, 0.0632, 0.77], ["O", 0.8397, 0.216, 0.9592], ["O", 0.3162, 0.2525, 0.9104], ["O", 0.8144, 0.6231, 0.6607], ["O", 0.1937, 0.184, 0.7042], ["Hf", 0.9499, 0.5315, 0.7648], ["Ti", 0.2733, 0.4795, 0.7636], ["O", 0.1952, 0.3022, 0.755], ["Ti", 0.1835, 0.4895, 0.6862], ["Ti", 0.5602, 0.7014, 0.7274], ["O", 0.8321, 0.8747, 0.8115], ["Hf", 0.8631, 0.513, 0.8868], ["O", 0.6307, 0.5997, 0.709], ["O", 0.7328, 0.3549, 0.8549], ["O", 0.528, 0.1968, 0.9122], ["O", 0.7084, 0.8707, 0.6601], ["O", 0.6495, 0.3229, 0.9583], ["O", 0.5013, 0.4635, 0.6585], ["Hf", 0.9629, 0.0797, 0.8164], ["O", 0.1817, 0.6541, 0.701], ["Ti", 0.6142, 0.3337, 0.8238], ["O", 0.4092, 0.6215, 0.853], ["Ti", 0.5015, 0.1576, 0.6833], ["O", 0.0798, 0.9423, 0.737], ["O", 0.4783, 0.8005, 0.7104], ["O", 0.3174, 0.141, 0.6614], ["O", 0.0033, 0.5481, 0.8536], ["O", 0.1301, 0.7278, 0.7775], ["O", 0.4954, 0.4766, 0.9607], ["Hf", 0.5223, 0.3841, 0.9282], ["O", 0.2824, 0.8298, 0.8287], ["O", 0.2964, 0.0682, 0.867], ["O", 0.9719, 0.0126, 0.8614], ["O", 0.8368, 0.1638, 0.6623], ["O", 0.4784, 0.1595, 0.8213], ["Ti", 0.3579, 0.5671, 0.8905], ["O", 0.1127, 0.8191, 0.6623], ["Ti", 0.5293, 0.875, 0.9371], ["Ti", 0.1698, 0.1503, 0.9419], ["O", 0.3528, 0.746, 0.9624], ["O", 0.8577, 0.3315, 0.7427], ["O", 0.7956, 0.4568, 0.7003], ["O", 0.3248, 0.4813, 0.7066], ["O", 0.9989, 0.4866, 0.6617], ["Ti", 0.1122, 0.6922, 0.821], ["O", 0.4109, 0.7317, 0.9094], ["O", 0.1411, 0.0065, 0.9127], ["O", 0.7553, 0.3494, 0.7987], ["O", 0.1676, 0.13, 0.8254], ["O", 0.2723, 0.4638, 0.8038], ["Ti", 0.8591, 0.0077, 0.6772], ["O", 0.4617, 0.6131, 0.7582], ["O", 0.8529, 0.6951, 0.9611], ["O", 0.018, 0.1768, 0.9077], ["O", 0.6738, 0.0334, 0.9131], ["Hf", 0.9831, 0.635, 0.6869], ["Ti", 0.707, 0.6925, 0.8901], ["Ti", 0.338, 0.0587, 0.9061], ["O", 0.7085, 0.5154, 0.9092], ["Hf", 0.2768, 0.0116, 0.8211], ["O", 0.5458, 0.0322, 0.9596], ["Ti", 0.8995, 0.9447, 0.7384], ["Hf", 0.2005, 0.6943, 0.9311], ["O", 0.452, 0.9772, 0.6616], ["Ti", 0.3316, 0.3323, 0.6867], ["Hf", 0.1374, 0.9937, 0.6903]]}, "definitions": "The barrier for holes is the channel's valence edge less the insulator's, and that for electrons is the insulator's conduction edge less the channel's. By our own rule, the glass's valence edge passes over one filled level for every 20 anions, which in oxides usually puts it 0.2 to 0.7 eV under the highest, and with nitrogen can put it further. Its conduction edge passes over up to as many empty levels that are spread over fewer than ten atoms.", "run_times": ["r²SCAN and HSE06 on the channel's crystal (4 atoms): 11 s on 16 vCPUs (Intel Xeon).", "melt, quench and vibrations of the glass with PET-MAD, 6 runs (105 atoms): 894 to 1,101 s each on 4 vCPUs (Intel Xeon).", "r²SCAN relaxation of the glass in the DFT code, 6 runs (105 atoms): 194 to 494 s each on 16 vCPUs (AMD EPYC).", "levels of the glass in the DFT code, once with HSE06 and twice with dielectric-dependent PBE0, 6 runs (105 atoms): 345 to 821 s each on 16 vCPUs (AMD EPYC, Intel Xeon).", "melt and quench of the insulator on the channel with PET-MAD, 10 runs (282 atoms): 1,257 to 3,407 s each on 16 vCPUs (AMD EPYC).", "r²SCAN relaxation of the stack in the DFT code, 10 runs (372 atoms): 469 to 1,020 s each on 16 vCPUs (AMD EPYC, Intel Xeon)."]}